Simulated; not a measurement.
{"material": "amorphous SiO₂/largely crystalline HfO₂ with an oxide layer of Hg, at 10.9×10¹⁴ cations/cm²", "family": "thinner and thicker dipole layers between amorphous silica and largely crystalline hafnia", "design": {"dopant": "Hg", "codopant": null, "share": 50, "cations": 12}, "added_cations_1e14_per_cm2": {"Hg": 10.88}, "method": "Learned potentials made this structure. NEP89 quenched the two films, and PET-MAD relaxed them, and then, with every mass set to 25 u, melted the middle of the stack at 5000 K, held it at 3200 K for 4.5 ps, cooled it to 1400 K in 9 ps and then to 100 K, and relaxed it. r²SCAN at 500 eV (PAW, Γ point, dipole correction) then relaxed it for up to 12 steps, towards 0.12 eV/Å. Atoms tagged 0 stayed where the potentials put them, and those tagged 2 moved as one body. The undoped stacks' and crystalline oxides' values were calculated beforehand in the DFT code, with the same PAW files. A threshold shift is the vacuum step of a blank, which is the same stack with a layer of HfO₂, less this stack's. The blank's layer has as many cations as this one. What HSE06 adds to the blank is taken from a blank with eight. No cell was tested for whether bonds still join the silica to the hafnia.", "check_against_measurements": "At this dose the method failed its check. With La, Al and Y, mean shifts from the blank were 0.37 V off, where predicting no shift gives 0.29, though the three came out in the measured order. From the stack with no layer, which wasn't the check's zero, they were 0.20 V off. The measured values were interpolated or scaled from other doses, and the other elements and quantities are unchecked at this one. No measured shift was compared for Hg.", "limits": "There is no silicon channel, gate metal or fixed charge, and the layer was put at the interface by hand. The potentials have no explicit long-range electrostatics. PET-MAD's energies favour large dipoles more than r²SCAN's do, so it probably exaggerates differences between layers. The slab's free faces can set its gap. The melt's height is fixed by an assumed volume for each oxide, which the added thickness mostly repeats.", "note": "This is one small glass. Its step scatters from glass to glass by 0.6 to 1.2 V, depending on the layer, so only the mean of many is a prediction. A state's shares are as the DFT code divides it among the atoms, and another division would give other shares.", "zero_of_the_shifts": "The blank only adds HfO₂ to HfO₂, which should shift nothing, yet its vacuum step lies 0.41 ± 0.05 V from that of the stack with no layer, for an unknown cause. So the zero of these shifts is unsure by about that much, and those from the blank were mostly more negative than the measured ones.", "left_out_of_the_mean_because": "the gap was under 0.2 eV", "r2SCAN": {"vacuum_step_hafnia_less_silica_eV": -0.671, "slab_gap_eV": 0.066, "highest_filled_state_shares": {"O": 0.64, "Si": 0.01, "Hf": 0.02, "Hg": 0.33}, "lowest_empty_state_shares": {"O": 0.89, "Si": 0.0, "Hf": 0.03, "Hg": 0.08}, "threshold_shift_V": -0.441, "largest_force_left_eV_per_angstrom": 0.113, "dopants": {"Hg": {"effective_coordination_number": 2.67, "oxygen_bond_angstrom": 2.144, "share_of_its_oxygens_on_Si": 0.28, "share_of_its_oxygens_on_Hf": 0.72}}, "Si_O_Si_bridges": 44, "oxygens_on_one_Si": 8, "O_O_bonds": 0}, "structure_from_the_learned_potentials": {"cell_angstrom": [10.5, 10.5, 30.0], "elements": "O O O Si O Si Si Si O O O O O O Si O Si Si O O O O O O Si O Si O O Si Si Si O Si O O O Si Si O O O O O O O O Si O O O Si O Si O O O O O O Si O Si O Si O Si O Si O Si O O O O O O O Hf O O O O O O Hf Hf Hf O Hf O Hf O O Hf O O O O O O O O O O Hf O O Hf O O O O Hf O Hf Hf O O O O Hf O Hf O O Hf O O O Hf Hf O O Hf Hf Hf Hf O Hf Hf O O Hf Hg O Hg Hg Hg O Hg Hg O O O O O O O O Hg Hg Hg Hg O O Hg Hg", "tags": "101000111111111001111000110001010101111100111011101011100000001001110000112112112122122211111222121211211222112211112222212112211111212222212221111111111111111111111111", "positions_angstrom": [[3.482, 7.773, 10.239], [4.009, 0.845, 5.67], [0.515, 9.352, 13.844], [4.506, 9.771, 5.785], [3.148, 3.468, 6.137], [2.521, 4.906, 6.734], [3.244, 4.83, 9.681], [9.132, 2.98, 9.189], [7.889, 0.911, 10.678], [7.372, 5.145, 13.264], [9.491, 3.644, 12.522], [1.13, 1.195, 14.968], [2.026, 5.656, 10.411], [2.421, 0.146, 12.806], [7.057, 2.287, 10.957], [4.399, 2.02, 8.03], [7.486, 9.611, 5.976], [4.175, 2.004, 9.668], [8.321, 3.188, 14.821], [3.643, 0.708, 10.523], [7.384, 9.274, 12.017], [7.993, 0.663, 5.835], [10.472, 0.589, 6.219], [8.596, 8.468, 5.562], [7.621, 9.835, 10.52], [5.835, 7.316, 11.435], [9.773, 7.464, 6.118], [3.448, 8.718, 5.074], [9.188, 4.302, 8.247], [3.872, 0.316, 12.13], [3.411, 1.947, 6.732], [6.03, 8.506, 12.524], [0.634, 7.739, 5.228], [0.118, 2.677, 11.852], [2.069, 1.305, 7.391], [3.716, 5.183, 13.67], [1.878, 7.525, 12.379], [1.004, 0.4, 13.552], [2.028, 7.264, 10.783], [7.867, 3.371, 10.092], [2.666, 6.396, 6.026], [0.243, 10.16, 8.615], [8.818, 8.972, 9.827], [3.151, 3.247, 9.959], [1.532, 3.309, 12.362], [9.349, 5.873, 6.045], [6.17, 9.744, 9.736], [1.251, 7.896, 13.874], [0.777, 7.973, 10.041], [8.902, 1.745, 8.113], [5.593, 2.315, 10.33], [9.834, 4.478, 6.759], [4.657, 5.406, 10.222], [8.055, 3.701, 13.33], [10.376, 2.68, 10.217], [1.863, 9.152, 6.914], [10.144, 7.732, 7.695], [6.03, 9.548, 5.203], [9.42, 3.087, 5.953], [0.948, 4.583, 6.908], [9.185, 1.55, 6.513], [3.348, 5.159, 8.091], [4.939, 6.996, 10.152], [7.209, 9.273, 7.539], [2.166, 7.961, 5.799], [7.073, 2.661, 12.517], [10.219, 8.684, 9.042], [8.328, 1.424, 16.879], [1.078, 0.036, 7.275], [4.611, 9.432, 7.382], [5.838, 8.989, 8.337], [5.655, 7.423, 8.726], [3.032, 7.673, 21.063], [3.151, 9.444, 19.319], [1.608, 4.328, 24.874], [5.388, 2.382, 19.233], [0.197, 9.688, 19.385], [4.047, 0.818, 24.924], [4.434, 0.645, 19.529], [0.502, 7.814, 21.163], [1.644, 2.581, 22.917], [6.378, 7.945, 14.002], [1.607, 0.827, 24.87], [6.86, 7.822, 24.875], [0.515, 0.798, 21.386], [5.485, 4.322, 23.401], [0.237, 4.324, 23.398], [8.153, 6.071, 24.498], [0.425, 4.347, 21.278], [9.638, 4.28, 19.375], [5.728, 9.527, 19.262], [1.883, 5.969, 20.713], [6.841, 5.388, 16.347], [4.05, 4.32, 24.925], [5.485, 0.82, 23.402], [9.298, 0.823, 24.926], [7.798, 3.306, 18.842], [1.646, 9.572, 22.916], [8.624, 8.578, 17.935], [9.301, 4.322, 24.924], [8.549, 6.054, 19.211], [0.513, 5.944, 19.201], [9.616, 2.575, 23.108], [9.598, 4.112, 17.16], [3.081, 6.275, 18.952], [8.151, 9.57, 24.5], [9.621, 9.576, 23.111], [4.368, 2.57, 23.111], [7.077, 9.619, 20.813], [5.824, 4.359, 21.29], [6.895, 6.073, 22.915], [9.619, 6.073, 23.105], [2.832, 4.138, 20.546], [6.984, 2.662, 20.645], [8.296, 8.009, 20.732], [9.867, 7.711, 19.314], [8.15, 2.572, 24.501], [4.37, 9.569, 23.108], [6.896, 9.567, 22.918], [6.86, 4.324, 24.871], [1.609, 7.821, 24.868], [7.631, 3.322, 16.789], [1.646, 6.069, 22.912], [2.458, 6.732, 16.999], [0.995, 7.995, 17.549], [4.37, 6.07, 23.108], [0.234, 0.826, 23.401], [5.616, 0.756, 21.284], [2.409, 4.822, 16.423], [3.194, 1.075, 17.684], [1.672, 9.626, 20.802], [1.539, 2.561, 20.807], [9.301, 7.82, 24.921], [5.748, 7.834, 21.288], [0.237, 7.822, 23.396], [5.488, 7.82, 23.401], [2.901, 6.07, 24.497], [2.9, 2.572, 24.5], [4.05, 7.82, 24.925], [7.178, 6.058, 20.768], [2.901, 9.569, 24.499], [6.893, 2.571, 22.918], [6.857, 0.821, 24.871], [4.44, 7.784, 19.6], [7.587, 7.083, 17.126], [8.32, 4.25, 21.016], [5.26, 5.442, 15.023], [0.004, 2.646, 15.986], [9.347, 0.51, 18.391], [8.019, 0.842, 20.434], [8.364, 6.957, 13.909], [4.157, 3.304, 13.195], [0.029, 1.158, 12.474], [5.688, 3.042, 16.188], [0.421, 2.68, 19.182], [2.9, 1.011, 20.71], [5.84, 6.266, 19.264], [2.311, 7.648, 15.055], [4.254, 7.602, 17.24], [4.705, 9.439, 12.404], [5.029, 9.099, 16.011], [2.85, 2.972, 17.041], [1.169, 5.012, 13.475], [5.558, 1.048, 15.733], [4.719, 1.422, 12.929], [0.052, 6.755, 14.074], [1.826, 9.929, 17.331], [4.602, 4.414, 19.17]]}, "structure_after_r2SCAN": {"cell_angstrom": [10.5, 10.5, 30.0], "elements": "O O O Si O Si Si Si O O O O O O Si O Si Si O O O O O O Si O Si O O Si Si Si O Si O O O Si Si O O O O O O O O Si O O O Si O Si O O O O O O Si O Si O Si O Si O Si O Si O O O O O O O Hf O O O O O O Hf Hf Hf O Hf O Hf O O Hf O O O O O O O O O O Hf O O Hf O O O O Hf O Hf Hf O O O O Hf O Hf O O Hf O O O Hf Hf O O Hf Hf Hf Hf O Hf Hf O O Hf Hg O Hg Hg Hg O Hg Hg O O O O O O O O Hg Hg Hg Hg O O Hg Hg", "tags": "101000111111111001111000110001010101111100111011101011100000001001110000112112112122122211111222121211211222112211112222212112211111212222212221111111111111111111111111", "positions_angstrom": [[3.437, 7.747, 10.172], [4.009, 0.845, 5.67], [0.327, 9.385, 13.649], [4.506, 9.771, 5.785], [3.148, 3.468, 6.137], [2.521, 4.906, 6.734], [3.228, 4.82, 9.671], [9.118, 2.984, 9.168], [7.887, 0.911, 10.652], [7.263, 5.242, 13.032], [9.435, 3.771, 12.399], [0.93, 1.145, 14.918], [1.99, 5.629, 10.365], [2.312, 0.182, 12.764], [7.025, 2.268, 10.889], [4.399, 2.02, 8.03], [7.486, 9.611, 5.976], [4.129, 1.986, 9.644], [8.218, 3.325, 14.642], [3.546, 0.691, 10.462], [7.319, 9.303, 12.005], [7.993, 0.663, 5.835], [10.472, 0.589, 6.219], [8.596, 8.468, 5.562], [7.6, 9.84, 10.504], [5.767, 7.35, 11.406], [9.773, 7.464, 6.118], [3.448, 8.718, 5.074], [9.188, 4.302, 8.247], [3.76, 0.33, 12.069], [3.411, 1.947, 6.732], [5.944, 8.55, 12.471], [0.634, 7.739, 5.228], [0.079, 2.778, 11.807], [2.069, 1.305, 7.391], [3.654, 5.317, 13.24], [1.797, 7.539, 12.283], [0.86, 0.419, 13.437], [1.983, 7.234, 10.712], [7.818, 3.357, 10.026], [2.666, 6.396, 6.026], [0.243, 10.16, 8.615], [8.792, 8.969, 9.824], [3.13, 3.239, 9.954], [1.487, 3.342, 12.348], [9.349, 5.873, 6.045], [6.146, 9.763, 9.726], [1.062, 7.926, 13.694], [0.742, 7.955, 9.992], [8.902, 1.745, 8.113], [5.55, 2.248, 10.311], [9.834, 4.478, 6.759], [4.642, 5.392, 10.215], [7.976, 3.819, 13.131], [10.371, 2.723, 10.176], [1.863, 9.152, 6.914], [10.144, 7.732, 7.695], [6.03, 9.548, 5.203], [9.42, 3.087, 5.953], [0.948, 4.583, 6.908], [9.185, 1.55, 6.513], [3.348, 5.159, 8.091], [4.898, 6.986, 10.119], [7.209, 9.273, 7.539], [2.166, 7.961, 5.799], [7.02, 2.686, 12.434], [10.191, 8.692, 9.027], [8.013, 1.711, 16.756], [1.078, 0.036, 7.275], [4.611, 9.432, 7.382], [5.838, 8.989, 8.337], [5.655, 7.423, 8.726], [2.819, 7.891, 20.607], [2.941, 9.637, 18.855], [1.388, 4.503, 24.439], [5.204, 2.585, 18.837], [0.025, 9.889, 18.974], [3.827, 0.994, 24.489], [4.235, 0.815, 19.044], [0.304, 7.962, 20.702], [1.423, 2.756, 22.483], [6.275, 7.969, 13.945], [1.387, 1.003, 24.436], [6.639, 7.997, 24.44], [0.312, 0.983, 20.939], [5.264, 4.497, 22.966], [0.016, 4.499, 22.964], [7.932, 6.246, 24.064], [0.195, 4.528, 20.816], [9.536, 4.484, 18.941], [5.532, 9.707, 18.834], [1.691, 6.183, 20.337], [6.657, 5.637, 16.029], [3.829, 4.496, 24.49], [5.264, 0.995, 22.967], [9.077, 0.999, 24.492], [7.659, 3.463, 18.522], [1.425, 9.747, 22.482], [8.393, 8.854, 17.626], [9.08, 4.498, 24.489], [8.418, 6.24, 18.812], [0.424, 6.117, 18.707], [9.396, 2.75, 22.674], [9.43, 4.316, 16.806], [2.985, 6.313, 18.633], [7.931, 9.746, 24.065], [9.401, 9.751, 22.676], [4.148, 2.746, 22.676], [6.87, 9.772, 20.397], [5.666, 4.541, 20.82], [6.674, 6.248, 22.48], [9.399, 6.248, 22.67], [2.617, 4.323, 20.289], [6.741, 2.747, 20.279], [8.107, 8.199, 20.319], [9.72, 7.899, 18.874], [7.93, 2.748, 24.067], [4.149, 9.745, 22.674], [6.675, 9.742, 22.483], [6.639, 4.5, 24.436], [1.389, 7.996, 24.433], [7.372, 3.65, 16.45], [1.425, 6.244, 22.477], [2.171, 6.884, 16.754], [0.752, 8.187, 17.226], [4.149, 6.245, 22.674], [0.013, 1.001, 22.966], [5.439, 0.959, 20.832], [2.14, 4.999, 15.965], [3.09, 1.3, 17.271], [1.504, 9.812, 20.37], [1.359, 2.688, 20.396], [9.081, 7.996, 24.486], [5.56, 8.008, 20.845], [0.016, 7.997, 22.961], [5.267, 7.995, 22.967], [2.68, 6.245, 24.062], [2.679, 2.747, 24.065], [3.829, 7.995, 24.49], [6.987, 6.314, 20.333], [2.68, 9.744, 24.064], [6.673, 2.746, 22.484], [6.636, 0.996, 24.436], [4.257, 7.972, 19.159], [7.385, 7.369, 16.765], [8.168, 4.395, 20.56], [5.166, 5.653, 14.583], [-0.162, 2.754, 15.757], [9.184, 0.758, 18.12], [7.848, 0.99, 20.025], [8.304, 7.029, 13.784], [4.107, 3.397, 12.904], [-0.091, 1.258, 12.426], [5.504, 3.236, 15.812], [0.28, 2.84, 18.734], [2.721, 1.187, 20.264], [5.7, 6.482, 18.825], [2.145, 7.752, 14.868], [3.955, 7.79, 16.953], [4.615, 9.477, 12.36], [4.829, 9.277, 15.745], [2.726, 3.17, 16.608], [1.347, 4.969, 13.719], [5.437, 1.203, 15.372], [4.594, 1.471, 12.837], [-0.096, 6.783, 13.935], [1.577, 10.156, 16.833], [4.372, 4.563, 18.794]]}, "run_times": ["melt and quench of 2 cells with the learned potential PET-MAD, 64 runs (168 atoms): 2,185 to 7,542 s each on 4 vCPUs (AMD EPYC, Intel Xeon).", "r²SCAN relaxation, 117 runs (168 atoms): 182 to 1,627 s each on 16 vCPUs (AMD EPYC, Intel Xeon).", "HSE06 single point, 3 runs (168 atoms): 560 to 1,955 s each on 16 vCPUs (AMD EPYC, Intel Xeon)."]}